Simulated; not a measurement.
{"material": "amorphous B₀.₆Al₀.₄O₁.₅ on InP", "family": "amorphous insulators on silicon, germanium and other cubic channels", "design": {"channel": "InP", "host": "B", "guest": "Al", "share": 0.4, "nitrogen": 0}, "what": "one cell of amorphous B₀.₆Al₀.₄O₁.₅", "formula": "Al20B30O75", "method": "Quenched from the melt with the learned potential PET-MAD, which also gave the vibrations, and relaxed with its cell in r²SCAN (our DFT code). The gap with vibrations is from one snapshot, so its difference from the gap at rest is noisy. A gap is at Γ. It passes over one filled level for every 20 anions, and up to as many empty ones that are spread over fewer than ten atoms. The optical permittivity is from r²SCAN in VASP.", "check_against_measurements": {"summary": "This method failed its check, against internal photoemission from one group on 12 channels and photoemission from seven groups on silicon. Between channels, a change in the insulator's conduction edge over the channel's valence edge was 0.68 eV off (root mean square), where 0.5 was allowed and predicting no change gives 0.70. A change of insulator was 0.69 eV off for electrons, against 0.64, and 0.87 for holes, against 0.92. Without silica, both were about twice as far off as predicting no change. Against internal photoemission, the conduction edges of insulators other than silica lay 0.5 eV too low on silicon, on average, and 0.5 eV too high on germanium. Barriers for holes were 0.7 eV too high on average, and Al₂O₃'s and HfO₂'s on silicon 0.9 to 2.3 eV too high. Nine of the alloy channels weren't compared, SiGe among them. The channel's gap, which the barrier for electrons subtracts, is unchecked, as are the density, the permittivity and the bonds.", "properties": {}}, "caveats": ["By our own rule, a cell is partly crystallised if its cations' strongest Bragg peak is over half a perfect crystal's. Glassy ones have 0.15 to 0.4 of it, and some lie between.", "The hybrid's gaps of these glasses can miss those of real films by about 2 eV either way. Silica's is 9.9 eV against a measured 8.9 (Afanas'ev and Stesmans, 2000)."], "quench_ps": 13.8, "partly_crystallised": false, "density_g_cm3": 2.204, "optical_permittivity_zz": 2.25, "gap_ev": {"r2scan": 5.573, "hse06": 6.701, "dielectric_dependent_pbe0": 9.454, "dielectric_dependent_pbe0_with_vibrations": 9.19}, "cations": {"Al": {"anions_around": 4.35, "median_bond_angstrom": 1.805}, "B": {"anions_around": 3.1, "median_bond_angstrom": 1.374}}, "largest_force_left_ev_angstrom": 0.042, "structure_from_learned_potential": {"lattice_angstrom": [[11.673, 0.0, 0.0], [0.0, 11.673, 0.0], [0.0, 0.0, 11.673]], "sites_fractional": [["Al", 0.9545, 0.1112, 0.6493], ["O", 0.2287, 0.1945, 0.5134], ["O", 0.825, 0.7641, 0.3372], ["O", 0.7546, 0.4051, 0.6188], ["B", 0.6909, 0.1722, 0.1049], ["Al", 0.8612, 0.9007, 0.8133], ["O", 0.3289, 0.2855, 0.7055], ["B", 0.7958, 0.8748, 0.299], ["B", 0.8704, 0.2641, 0.0503], ["B", 0.9066, 0.0436, 0.4178], ["B", 0.4241, 0.516, 0.1067], ["O", 0.9143, 0.2467, 0.1588], ["O", 0.6362, 0.0942, 0.7218], ["O", 0.1297, 0.3907, 0.5291], ["O", 0.369, 0.7324, 0.7772], ["Al", 0.6124, 0.9545, 0.2115], ["B", 0.427, 0.7548, 0.3562], ["O", 0.2179, 0.1121, 0.8237], ["Al", 0.0738, 0.9932, 0.1198], ["B", 0.628, 0.3881, 0.8721], ["O", 0.1518, 0.3329, 0.1322], ["B", 0.8319, 0.3328, 0.6606], ["O", 0.934, 0.3134, 0.9674], ["O", 0.3105, 0.766, 0.3677], ["O", 0.9163, 0.0067, 0.0939], ["O", 0.1073, 0.8721, 0.2152], ["O", 0.3085, 0.4613, 0.1428], ["B", 0.3998, 0.9389, 0.5489], ["O", 0.3634, 0.2883, 0.9219], ["O", 0.6159, 0.3499, 0.4769], ["B", 0.1266, 0.4531, 0.8784], ["O", 0.4103, 0.2547, 0.1777], ["O", 0.8707, 0.6678, 0.9433], ["B", 0.0391, 0.7768, 0.1785], ["O", 0.1703, 0.4742, 0.9876], ["O", 0.6685, 0.7677, 0.5597], ["O", 0.4461, 0.7654, 0.9598], ["O", 0.1389, 0.9623, 0.993], ["O", 0.6839, 0.9131, 0.3455], ["Al", 0.1302, 0.9382, 0.8473], ["B", 0.3021, 0.1153, 0.4787], ["O", 0.4969, 0.0681, 0.2415], ["O", 0.5837, 0.2967, 0.9068], ["B", 0.1248, 0.1276, 0.7603], ["Al", 0.5812, 0.8376, 0.9465], ["B", 0.8566, 0.8983, 0.0874], ["B", 0.5149, 0.1968, 0.2186], ["Al", 0.4769, 0.2969, 0.0269], ["Al", 0.4519, 0.77, 0.123], ["B", 0.2222, 0.7342, 0.0476], ["O", 0.8361, 0.038, 0.7317], ["O", 0.5767, 0.199, 0.1027], ["O", 0.2552, 0.7013, 0.9413], ["O", 0.368, 0.1343, 0.382], ["O", 0.459, 0.0805, 0.8212], ["O", 0.8855, 0.2475, 0.5894], ["Al", 0.6046, 0.6385, 0.4989], ["O", 0.4443, 0.5029, 0.8019], ["O", 0.292, 0.786, 0.1252], ["B", 0.6908, 0.7591, 0.6822], ["Al", 0.352, 0.3664, 0.2678], ["O", 0.4956, 0.9467, 0.4847], ["O", 0.0114, 0.4523, 0.8496], ["O", 0.4441, 0.6215, 0.1378], ["O", 0.2337, 0.8823, 0.7594], ["Al", 0.3447, 0.4, 0.8102], ["Al", 0.8819, 0.0953, 0.2188], ["O", 0.6062, 0.9416, 0.8465], ["Al", 0.6369, 0.9061, 0.4901], ["B", 0.3258, 0.8264, 0.7192], ["O", 0.77, 0.8816, 0.1737], ["O", 0.3917, 0.8526, 0.6268], ["O", 0.7838, 0.8103, 0.7271], ["O", 0.8645, 0.3278, 0.7746], ["B", 0.2074, 0.4214, 0.0848], ["O", 0.4674, 0.4122, 0.3486], ["B", 0.5527, 0.3388, 0.3777], ["O", 0.5852, 0.5219, 0.5981], ["B", 0.7273, 0.0419, 0.6711], ["Al", 0.0612, 0.2563, 0.2175], ["O", 0.5547, 0.889, 0.0865], ["B", 0.9035, 0.6827, 0.3108], ["B", 0.7807, 0.7373, 0.9573], ["O", 0.7138, 0.5379, 0.4524], ["O", 0.8753, 0.1499, 0.3702], ["B", 0.3586, 0.7302, 0.8915], ["O", 0.6723, 0.4774, 0.8306], ["Al", 0.2005, 0.2943, 0.6198], ["Al", 0.3519, 0.1783, 0.8144], ["O", 0.7245, 0.9996, 0.5654], ["Al", 0.2544, 0.852, 0.2612], ["O", 0.8868, 0.9648, 0.3274], ["Al", 0.9934, 0.7474, 0.9674], ["O", 0.0448, 0.3028, 0.3649], ["O", 0.7246, 0.0914, 0.1815], ["O", 0.5787, 0.2466, 0.3073], ["O", 0.2309, 0.3738, 0.3488], ["B", 0.1425, 0.3577, 0.4184], ["O", 0.3059, 0.9888, 0.2565], ["O", 0.4786, 0.8154, 0.2657], ["B", 0.8083, 0.5009, 0.3896], ["O", 0.1075, 0.7128, 0.0704], ["O", 0.6707, 0.719, 0.965], ["O", 0.8284, 0.3887, 0.3875], ["O", 0.3117, 0.0161, 0.5412], ["B", 0.3878, 0.0571, 0.2962], ["O", 0.4946, 0.4412, 0.0585], ["O", 0.0599, 0.1073, 0.2166], ["O", 0.959, 0.0357, 0.5185], ["Al", 0.909, 0.281, 0.4373], ["O", 0.7619, 0.2274, 0.0302], ["O", 0.8816, 0.5708, 0.3342], ["Al", 0.5682, 0.5567, 0.7469], ["O", 0.003, 0.8434, 0.8497], ["O", 0.0865, 0.2156, 0.6936], ["O", 0.4927, 0.6884, 0.424], ["O", 0.0475, 0.0382, 0.7569], ["B", 0.5645, 0.0395, 0.7993], ["O", 0.9475, 0.812, 0.0998], ["B", 0.6632, 0.4383, 0.5401], ["B", 0.9333, 0.3668, 0.8615], ["O", 0.6147, 0.6974, 0.7415], ["O", 0.8113, 0.8699, 0.9653], ["O", 0.2006, 0.4366, 0.7926], ["O", 0.0081, 0.6995, 0.2607]]}, "structure_after_r2scan": {"lattice_angstrom": [[11.883, -0.18, -0.262], [-0.18, 11.739, -0.181], [-0.262, -0.181, 11.159]], "sites_fractional": [["Al", 0.957, 0.1211, 0.6635], ["O", 0.2266, 0.1961, 0.5119], ["O", 0.7947, 0.7634, 0.3383], ["O", 0.7659, 0.4224, 0.6273], ["B", 0.7072, 0.2006, 0.116], ["Al", 0.8649, 0.9022, 0.8161], ["O", 0.3536, 0.2827, 0.6991], ["B", 0.7811, 0.8803, 0.2993], ["B", 0.8769, 0.3086, 0.072], ["B", 0.9026, 0.0428, 0.4251], ["B", 0.4229, 0.5028, 0.1179], ["O", 0.9373, 0.26, 0.1634], ["O", 0.652, 0.1066, 0.7519], ["O", 0.1709, 0.4022, 0.525], ["O", 0.3445, 0.713, 0.7382], ["Al", 0.5754, 0.9236, 0.2108], ["B", 0.4244, 0.7431, 0.3408], ["O", 0.2361, 0.1135, 0.8134], ["Al", 0.0802, 0.9984, 0.1252], ["B", 0.6355, 0.4022, 0.8813], ["O", 0.1543, 0.3125, 0.0994], ["B", 0.8348, 0.3442, 0.6715], ["O", 0.9314, 0.3763, 0.995], ["O", 0.3117, 0.7555, 0.3489], ["O", 0.9248, 0.0003, 0.0995], ["O", 0.1071, 0.8732, 0.2213], ["O", 0.3164, 0.4357, 0.1479], ["B", 0.3906, 0.9432, 0.5392], ["O", 0.3758, 0.2922, 0.925], ["O", 0.6169, 0.3484, 0.4972], ["B", 0.1456, 0.44, 0.8589], ["O", 0.4192, 0.2384, 0.1713], ["O", 0.8615, 0.6668, 0.9375], ["B", 0.0132, 0.8009, 0.2181], ["O", 0.2044, 0.4576, 0.9682], ["O", 0.6501, 0.7733, 0.5597], ["O", 0.4413, 0.7361, 0.9282], ["O", 0.1464, 0.9713, 0.9979], ["O", 0.6706, 0.9177, 0.3428], ["Al", 0.1296, 0.934, 0.8479], ["B", 0.295, 0.1196, 0.469], ["O", 0.4946, 0.059, 0.2376], ["O", 0.5898, 0.3099, 0.9085], ["B", 0.1369, 0.1287, 0.7602], ["Al", 0.573, 0.8157, 0.9157], ["B", 0.8527, 0.8978, 0.0908], ["B", 0.5228, 0.1866, 0.2194], ["Al", 0.4911, 0.2972, 0.0334], ["Al", 0.4391, 0.7554, 0.0942], ["B", 0.2147, 0.7113, 0.0171], ["O", 0.8426, 0.0433, 0.7479], ["O", 0.5896, 0.2014, 0.1086], ["O", 0.2529, 0.6679, 0.9128], ["O", 0.357, 0.1403, 0.3668], ["O", 0.4715, 0.0854, 0.834], ["O", 0.8848, 0.2585, 0.5991], ["Al", 0.6022, 0.6369, 0.4902], ["O", 0.4446, 0.5147, 0.8094], ["O", 0.2852, 0.7783, 0.0964], ["B", 0.679, 0.7702, 0.6858], ["Al", 0.3507, 0.3327, 0.2707], ["O", 0.4872, 0.9505, 0.479], ["O", 0.0324, 0.4464, 0.8356], ["O", 0.4235, 0.6139, 0.1324], ["O", 0.2285, 0.8735, 0.7601], ["Al", 0.3588, 0.3981, 0.8106], ["Al", 0.8993, 0.1112, 0.2132], ["O", 0.5986, 0.9329, 0.8305], ["Al", 0.6264, 0.9143, 0.4927], ["B", 0.3101, 0.8194, 0.7034], ["O", 0.7634, 0.8868, 0.1698], ["O", 0.3773, 0.858, 0.6164], ["O", 0.7795, 0.8113, 0.7266], ["O", 0.862, 0.3406, 0.793], ["B", 0.2211, 0.3994, 0.0709], ["O", 0.4533, 0.3849, 0.3731], ["B", 0.5474, 0.3249, 0.3972], ["O", 0.5943, 0.5335, 0.6058], ["B", 0.731, 0.0503, 0.6908], ["Al", 0.0871, 0.2641, 0.2252], ["O", 0.5381, 0.874, 0.0634], ["B", 0.8817, 0.6937, 0.3296], ["B", 0.7761, 0.7352, 0.9573], ["O", 0.7069, 0.5352, 0.4481], ["O", 0.8827, 0.1489, 0.3737], ["B", 0.3489, 0.6987, 0.8578], ["O", 0.6724, 0.4956, 0.8429], ["Al", 0.2137, 0.302, 0.629], ["Al", 0.3683, 0.179, 0.812], ["O", 0.7137, 0.005, 0.5806], ["Al", 0.2547, 0.8415, 0.2403], ["O", 0.8782, 0.9573, 0.339], ["Al", 0.9864, 0.7432, 0.9699], ["O", 0.0379, 0.3119, 0.3801], ["O", 0.754, 0.1173, 0.1741], ["O", 0.5782, 0.2359, 0.3229], ["O", 0.2123, 0.3282, 0.3207], ["B", 0.1473, 0.3488, 0.4203], ["O", 0.307, 0.9787, 0.2441], ["O", 0.4747, 0.8091, 0.2503], ["B", 0.8015, 0.5013, 0.3875], ["O", 0.1057, 0.6925, 0.0381], ["O", 0.6694, 0.7167, 0.9728], ["O", 0.8229, 0.3906, 0.3833], ["O", 0.3058, 0.0186, 0.5261], ["B", 0.3845, 0.0549, 0.2851], ["O", 0.5071, 0.4379, 0.0867], ["O", 0.0668, 0.1138, 0.2257], ["O", 0.9524, 0.0372, 0.5332], ["Al", 0.9031, 0.2863, 0.439], ["O", 0.7637, 0.2871, 0.0595], ["O", 0.8729, 0.5786, 0.3405], ["Al", 0.5673, 0.5699, 0.7579], ["O", 0.0002, 0.8443, 0.8525], ["O", 0.0941, 0.2166, 0.6945], ["O", 0.4901, 0.674, 0.4048], ["O", 0.0547, 0.0433, 0.766], ["B", 0.5709, 0.0416, 0.8081], ["O", 0.9409, 0.8041, 0.1154], ["B", 0.6688, 0.4454, 0.55], ["B", 0.9395, 0.3898, 0.8753], ["O", 0.6002, 0.7182, 0.7545], ["O", 0.8131, 0.8662, 0.9645], ["O", 0.213, 0.4146, 0.7667], ["O", 0.9902, 0.7338, 0.3079]]}, "run_times": ["r²SCAN and HSE06 on the channel's crystal in our DFT code (8 atoms): 28 s on 16 vCPUs (AMD EPYC).", "melt, quench and vibrations of the glass with PET-MAD, 6 runs (125 atoms): 2,730 to 4,845 s each on 4 vCPUs (AMD EPYC).", "r²SCAN relaxation of the glass in our DFT code, 6 runs (125 atoms): 120 to 436 s each on 16 vCPUs (AMD EPYC, Intel Xeon).", "levels of the glass in our DFT code, once with HSE06 and twice with dielectric-dependent PBE0, 6 runs (125 atoms): 251 to 324 s each on 16 vCPUs (AMD EPYC, Intel Xeon).", "melt and quench of the insulator on the channel with PET-MAD, 10 runs (275 atoms): 1,328 to 2,486 s each on 16 vCPUs (AMD EPYC).", "r²SCAN relaxation of the stack in our DFT code, 10 runs (275 atoms): 223 to 358 s each on 16 vCPUs (AMD EPYC, Intel Xeon)."]}